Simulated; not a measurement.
{"formula": "Sr2BiSnS5", "space_group": "Cmc2_1", "property": "electric field gradients and quadrupole couplings", "method": {"name": "r²SCAN+rVV10", "program": "dft", "known_error": "In our tests on 74 crystals, 83 quadrupole couplings of various elements lay typically 10% from the measured ones, and within 25% four times in five, though small ones can be far off."}, "notes": ["The gradients are for atoms at rest. Vzz is the tensor's principal value of largest size. A coupling is the size of eQVzz/h, for the isotope's tabulated quadrupole moment Q (Stone, IAEA, INDC(NDS)-0833, 2021, and for Bi arXiv:2503.19488). A site's number counts its element's sites in the structure's order. The gradients are calculated with harder PAW data than usual, which can change the gradients at elements other than Bi by about a tenth.", "Spin–orbit coupling is left out, which can move the gradients at and beside Bi and Sn. In our tests it moved some heavy elements' by next to nothing, and Bi's in Bi₂Se₃ by over half."], "caution": "Some of these results are doubtful; see the notes after them.", "values": {"sites": {"Sr1": {"Vzz_1e21_V_per_m2": 3.37, "asymmetry": 0.96, "isotope": "87Sr", "quadrupole_coupling_size_MHz": 24.9, "highest_NQR_line_MHz": 3.82}, "Sr2": {"Vzz_1e21_V_per_m2": -4.05, "asymmetry": 0.3, "isotope": "87Sr", "quadrupole_coupling_size_MHz": 29.9, "highest_NQR_line_MHz": 4.94}, "Bi": {"Vzz_1e21_V_per_m2": 21.6, "asymmetry": 0.89, "Vzz_axis": "along a", "isotope": "209Bi", "quadrupole_coupling_size_MHz": 220, "highest_NQR_line_MHz": 34.3}, "Sn": {"Vzz_1e21_V_per_m2": -13.8, "asymmetry": 0.97}, "S1": {"Vzz_1e21_V_per_m2": 13.5, "asymmetry": 0.14, "isotope": "33S", "quadrupole_coupling_size_MHz": 22.6, "highest_NQR_line_MHz": 11.4}, "S2": {"Vzz_1e21_V_per_m2": -8.08, "asymmetry": 0.94, "isotope": "33S", "quadrupole_coupling_size_MHz": 13.6, "highest_NQR_line_MHz": 7.72}, "S3": {"Vzz_1e21_V_per_m2": 5.18, "asymmetry": 0.61, "isotope": "33S", "quadrupole_coupling_size_MHz": 8.7, "highest_NQR_line_MHz": 4.61}, "S4": {"Vzz_1e21_V_per_m2": 8.82, "asymmetry": 0.1, "isotope": "33S", "quadrupole_coupling_size_MHz": 14.8, "highest_NQR_line_MHz": 7.41}, "S5": {"Vzz_1e21_V_per_m2": 10.8, "asymmetry": 0.34, "isotope": "33S", "quadrupole_coupling_size_MHz": 18.1, "highest_NQR_line_MHz": 9.25}}}, "structure": {"cell": {"a": 4.372, "b": 17.597, "c": 11.935}, "sites": [["Sr", "4a", 0, 0.1117, 0], ["Sr", "4a", 0, 0.1264, 0.3738], ["Bi", "4a", 0, 0.2184, 0.6599], ["Sn", "4a", 0, 0.4476, 0.229], ["S", "4a", 0, 0.0429, 0.6338], ["S", "4a", 0, 0.2833, 0.0105], ["S", "4a", 0, 0.3159, 0.3205], ["S", "4a", 0, 0.3648, 0.6825], ["S", "4a", 0, 0.4955, 0.9146]], "relaxed_in": "r²SCAN+rVV10", "starting_structure": "a calculated one from the Alexandria database"}, "ground_state": {"method": "r²SCAN+rVV10", "program": "dft", "energy_above_hull_meV_per_atom": 75, "magnetic_order": "none"}, "notes_on_the_results": {"notes": ["At Bi, a coarser mesh of k-points changes the gradient by 10%.", "By Löwdin's projections, Bi's p orbital along the axis of Vzz holds 0.70 electrons, and the two across it 0.75 each on average. These counts move charge from anions to cations, so they compare only between sites with like neighbours, and to about 0.03 electron. In our tests an imbalance of under 0.2 electron followed the gradient poorly.", "At Sr1, Sr2, Sn, S1, S2, S3, S4 and S5, a coarser mesh of k-points may change the gradient by up to a quarter, or by 0.04 × 10²¹ V/m² where it is small.", "Where the asymmetry is near 1, Vzz's sign and axis say little."]}, "run_times": {"this_property": ["r²SCAN+rVV10 single point with electric field gradients, 2 runs (18 atoms, 800 eV cutoff): 2.2 min (240 k-points) and 4.6 min (450 k-points) on 16 vCPUs (Intel Xeon).", "r²SCAN+rVV10 single point (18 atoms, 240 k-points): 31 s on 16 vCPUs (AMD EPYC).", "Together these used 1.9 vCPU-hours."]}}